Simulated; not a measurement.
{"formula": "TiNb2Ir", "space_group": "P4_2/mmc", "property": "magnetic ground state among collinear orders", "method": {"name": "r²SCAN", "program": "dft", "known_error": "On metals with no moment on V to Ni or in an f shell in our tests, it told rightly whether a magnet has a net moment or is an antiferromagnet in 4 of 7, gave moments to 7 of 18 that have no magnetic order, and made weak magnets' moments several times too large. Its competing phases and elements may have used any of our builds. Put on one zero, their energies agreed within 0.13 meV per atom in nine of ten, but about one magnetic run in fifty ended in another state."}, "notes": ["The moments are spins alone, and a site's is that within a sphere whose radius is about 0.4 of its atom's shortest bond.", "The values with spin–orbit coupling rest on a further run, with no atom moved and the spins started along c. All the others leave it out."], "caution": "Some of these results are doubtful; see the notes after them.", "structure": {"cell": {"a": 5.091, "c": 5.129}, "sites": [["Ti", "2e", 0, 0, 0.25], ["Nb", "4k", 0.2495, 0.5, 0.5], ["Ir", "2c", 0, 0.5, 0]], "relaxed_in": "r²SCAN", "starting_structure": "a calculated one from the Open Quantum Materials Database"}, "values": {"magnetic_order": "antiferromagnetic", "kind_of_order_is_decided_in_this_method": false, "net_moment_μB_per_formula_unit": 0.0, "site_moments_μB": {"Ti": [0.36, -0.36]}, "with_spin_orbit": {"sizes_of_spin_moments_μB": {"Ti": 0.35}}, "without_it_on_the_same_k_points": {"sizes_of_spin_moments_μB": {"Ti": 0.35}}, "list_of_orders": [{"order": "the ground state's order (spins opposed in none of the Ti–Ti pairs at 2.56 Å, all at 5.09 Å and none at 5.13 Å)", "energy_meV_per_magnetic_atom": -3.1}, {"order": "spins opposed in none of the Ti–Ti pairs at 2.56 Å, 3/4 at 5.09 Å and none at 5.13 Å", "energy_meV_per_magnetic_atom": -2.8}, {"order": "spins opposed in none of the Ti–Ti pairs at 2.56 Å, half at 5.09 Å and none at 5.13 Å", "energy_meV_per_magnetic_atom": -1.3}, {"order": "parallel spins", "energy_meV_per_magnetic_atom": 0}]}, "ground_state": {"method": "r²SCAN", "program": "dft", "energy_above_hull_meV_per_atom": 0}, "notes_on_the_results": {"notes": ["By their coarse meshes of k-points, the list's energies can be several meV off.", "The magnetic order is undecided, since the lowest states are too close to rank with confidence. One of them has a net moment of 0.4 μB per formula unit, and the values are for another. Spins are parallel out to 2.56 Å, and opposed in all of the Ti–Ti pairs at 5.09 Å and in none at 5.13 Å. The spins form alternating (110) layers, 3.6 Å apart. DFT often gives a metal weak moments that the real one lacks, so this one's may not be real.", "This is the lowest state found from 12 collinear starts. The list's distances and energies, per Ti, are from rougher runs with fewer k-points, on the structure relaxed from parallel spins. With the full k-points, and relaxed only where that promised a gain, this state lies 3.5 meV per Ti below parallel spins. Relaxing this order promised next to no gain, so its structure is the one to which the parallel start relaxed. The list leaves out further states, from +7.8 up."]}}